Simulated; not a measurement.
{"material": "amorphous SiO₂/largely crystalline HfO₂ with an oxide layer of 75% Po and 25% Ra", "family": "dipole layers between amorphous silica and largely crystalline hafnia", "design": {"dopant": "Ra", "codopant": "Po", "share": 75}, "added_cations_1e14_per_cm2": {"Po": 5.44, "Ra": 1.81}, "method": "Learned potentials made this structure. NEP89 quenched the two films, and PET-MAD relaxed them, and then, with every mass set to 25 u, melted the middle of the stack at 5000 K, held it at 3200 K for 4.5 ps, cooled it to 1400 K in 9 ps and then to 100 K, and relaxed it. r²SCAN at 500 eV (PAW, Γ point, dipole correction) then relaxed it for up to 12 steps, towards 0.12 eV/Å. Atoms tagged 0 stayed where the potentials put them, and those tagged 2 moved as one body. The undoped stacks' and crystalline oxides' values were calculated beforehand in the DFT code, with the same PAW files. A threshold shift is the vacuum step of a blank, which is the same stack with a layer of HfO₂, less this stack's.", "check_against_measurements": "This method missed its check: for six elements, differences between mean shifts were 0.32 V off, where 0.25 was allowed and predicting no change gives 0.44. That supports a large change's direction, and not its size. The other quantities are unchecked. No measured shift was compared for Po. No measured shift was compared for Ra.", "limits": "There is no silicon channel, gate metal or fixed charge, and the layer was put at the interface by hand. The potentials have no explicit long-range electrostatics. PET-MAD's energies favour large dipoles more than r²SCAN's do, so it probably exaggerates differences between layers. The slab's free faces can set its gap. The melt's height is fixed by an assumed volume for each oxide, which the added thickness mostly repeats.", "note": "This is one small glass. Its step scatters from glass to glass by 0.6 to 1.2 V, depending on the layer, so only the mean of many is a prediction. A state's shares are as the DFT code divides it among the atoms, and another division would give other shares.", "zero_of_the_shifts": "The blank only adds HfO₂ to HfO₂, which should shift nothing, yet its vacuum step lies 0.26 ± 0.05 V from that of the stack with no layer, for an unknown cause. So the zero of these shifts is unsure by about that much, and those from the blank were mostly more negative than the measured ones.", "threshold_shift_of_all_cells_V": {"mean": -1.266, "standard_error": 0.074, "cells": 126, "mean_from_the_stack_with_no_layer": -0.997}, "r2SCAN": {"vacuum_step_hafnia_less_silica_eV": 1.637, "slab_gap_eV": 1.639, "highest_filled_state_shares": {"Si": 0.0, "O": 0.95, "Hf": 0.05, "Po": 0.0, "Ra": 0.0}, "lowest_empty_state_shares": {"Si": 0.02, "O": 0.48, "Hf": 0.01, "Po": 0.49, "Ra": 0.0}, "threshold_shift_V": -3.165, "largest_force_left_eV_per_angstrom": 0.651, "dopants": {"Po": {"effective_coordination_number": 3.57, "oxygen_bond_angstrom": 2.07, "share_of_its_oxygens_on_Si": 0.33, "share_of_its_oxygens_on_Hf": 0.62}, "Ra": {"effective_coordination_number": 7.92, "oxygen_bond_angstrom": 2.876, "share_of_its_oxygens_on_Si": 0.05, "share_of_its_oxygens_on_Hf": 0.95}}, "Si_O_Si_bridges": 43, "oxygens_on_one_Si": 10, "O_O_bonds": 0}, "structure_from_the_learned_potentials": {"cell_angstrom": [10.5, 10.5, 30.0], "elements": "Si O O O O O O O O O Si O Si O O Si Si Si O O O O Si O O O O O Si O O Si O O O Si Si O O O O O O O O Si O Si O O Si Si Si O Si Si Si Si O O Si O O Si O O O Si O O Si O O O Hf Hf Hf O O Hf Hf O O O O Hf O O O Hf O O Hf O O O Hf O O Hf Hf Hf O Hf O O O O Hf O Hf O O O Hf Hf O O O O Hf O Hf O Hf O O O O Hf O O O O O O O Hf O O O O Hf Hf O Po O Po Ra O Po O O Po Ra O O Po O Po O O O O O O", "tags": "1011111110001011000010010010010011111100010010001011111110001100110001112112111111112222111212121212212112212222211121222121221212221121112112221111111111111111111111", "positions_angstrom": [[7.846, 4.184, 13.106], [1.604, 3.578, 8.722], [8.873, 1.713, 9.701], [3.343, 0.664, 12.922], [7.601, 2.656, 12.592], [8.079, 9.689, 9.941], [7.156, 0.115, 12.269], [7.543, 5.356, 11.977], [5.426, 9.404, 10.656], [5.848, 6.997, 9.085], [1.526, 3.075, 7.189], [8.261, 9.441, 5.457], [8.228, 1.192, 12.95], [1.726, 1.472, 7.123], [6.095, 7.436, 14.559], [3.956, 4.512, 11.945], [8.939, 3.014, 6.104], [4.393, 4.19, 7.131], [9.164, 0.213, 7.581], [5.529, 4.785, 6.072], [2.824, 9.941, 10.229], [5.599, 0.946, 6.286], [9.341, 0.075, 5.963], [6.778, 7.391, 18.545], [7.541, 5.536, 7.642], [2.897, 3.779, 6.525], [6.556, 2.754, 16.199], [0.413, 10.182, 5.701], [8.28, 0.438, 8.901], [9.71, 6.953, 11.989], [4.138, 5.215, 8.363], [7.196, 8.347, 6.09], [0.261, 3.068, 10.876], [7.288, 8.005, 11.797], [0.574, 0.482, 10.009], [1.877, 8.132, 13.896], [1.362, 9.638, 9.578], [8.466, 4.646, 16.419], [1.435, 9.415, 7.941], [3.192, 10.084, 6.053], [8.231, 4.339, 5.4], [1.109, 9.572, 13.93], [5.116, 2.912, 7.826], [6.744, 0.899, 8.616], [8.381, 6.684, 9.817], [7.1, 5.345, 6.082], [7.702, 2.66, 7.127], [7.386, 6.855, 8.586], [3.603, 7.711, 9.485], [7.171, 6.848, 5.402], [1.34, 4.106, 10.249], [4.46, 6.33, 9.442], [10.132, 1.602, 10.683], [8.444, 0.909, 14.501], [4.159, 9.27, 9.634], [8.227, 6.708, 11.42], [6.988, 9.478, 11.128], [1.708, 10.411, 6.685], [7.702, 8.119, 7.619], [9.097, 1.572, 5.312], [6.894, 4.321, 15.943], [1.665, 7.322, 12.469], [4.488, 10.1, 8.282], [6.295, 1.896, 7.424], [0.677, 8.318, 10.214], [1.629, 1.157, 15.834], [5.653, 8.899, 6.107], [4.717, 10.113, 6.673], [10.487, 3.394, 6.615], [9.656, 1.053, 12.142], [0.652, 7.057, 11.227], [0.903, 5.678, 10.376], [4.748, 5.955, 24.688], [2.599, 3.979, 11.246], [2.293, 6.605, 17.169], [6.187, 9.458, 23.161], [8.873, 6.546, 18.207], [6.821, 4.519, 14.315], [3.209, 4.878, 16.619], [7.34, 4.118, 20.523], [2.316, 3.098, 16.575], [6.291, 4.054, 18.844], [1.17, 2.494, 21.041], [6.294, 5.921, 21.063], [2.306, 5.957, 24.637], [0.936, 2.457, 23.156], [9.999, 9.457, 24.688], [5.072, 0.708, 22.87], [2.99, 5.904, 18.994], [5.751, 1.092, 17.126], [6.463, 9.618, 21.012], [10.321, 7.707, 22.873], [6.009, 7.528, 16.614], [5.073, 7.706, 22.874], [3.863, 5.479, 13.284], [10.322, 4.208, 22.872], [7.628, 0.9, 20.559], [2.306, 2.457, 24.629], [1.519, 3.462, 18.366], [8.852, 4.205, 24.265], [6.19, 2.457, 23.166], [1.876, 4.128, 20.327], [9.999, 5.956, 24.688], [6.083, 7.772, 20.38], [0.201, 6.052, 17.261], [5.072, 4.206, 22.874], [2.348, 0.704, 22.674], [4.042, 7.664, 16.806], [0.938, 5.958, 23.162], [2.306, 9.46, 24.634], [3.6, 4.204, 24.262], [7.557, 2.459, 24.644], [7.6, 4.202, 22.681], [6.214, 2.379, 21.103], [4.459, 4.377, 18.384], [0.184, 9.576, 19.095], [7.6, 0.712, 22.681], [3.758, 3.632, 20.089], [7.599, 7.706, 22.68], [4.747, 9.456, 24.685], [3.6, 0.705, 24.259], [9.365, 0.233, 19.852], [6.186, 5.955, 23.164], [8.659, 2.628, 20.419], [3.601, 7.705, 24.263], [7.557, 9.46, 24.634], [4.428, 10.29, 18.058], [2.35, 4.208, 22.675], [1.713, 0.368, 18.332], [8.852, 7.706, 24.264], [10.0, 2.455, 24.685], [10.321, 0.706, 22.87], [6.888, 1.03, 18.692], [4.57, 5.62, 10.88], [4.748, 2.454, 24.688], [1.252, 9.24, 20.838], [1.807, 8.187, 18.415], [2.317, 7.556, 20.398], [7.557, 5.958, 24.636], [9.629, 7.914, 19.252], [1.226, 5.953, 21.009], [2.35, 7.706, 22.679], [0.937, 9.457, 23.16], [8.853, 0.706, 24.264], [6.768, 9.676, 16.387], [4.873, 7.288, 13.028], [4.886, 3.252, 12.201], [10.068, 5.466, 15.229], [9.553, 2.437, 18.061], [4.139, 2.542, 17.511], [1.546, 1.196, 13.787], [5.927, 5.442, 16.622], [4.19, 8.092, 20.258], [8.652, 9.388, 15.603], [3.589, 0.99, 20.396], [9.762, 10.025, 17.111], [3.055, 2.8, 14.424], [4.774, 1.834, 13.834], [8.234, 7.381, 16.336], [2.84, 9.946, 16.864], [4.406, 0.556, 15.574], [0.67, 3.84, 15.585], [1.503, 7.226, 15.189], [8.763, 5.073, 19.442], [3.483, 8.432, 13.962], [9.373, 4.274, 13.568]]}, "structure_after_r2SCAN": {"cell_angstrom": [10.5, 10.5, 30.0], "elements": "Si O O O O O O O O O Si O Si O O Si Si Si O O O O Si O O O O O Si O O Si O O O Si Si O O O O O O O O Si O Si O O Si Si Si O Si Si Si Si O O Si O O Si O O O Si O O Si O O O Hf Hf Hf O O Hf Hf O O O O Hf O O O Hf O O Hf O O O Hf O O Hf Hf Hf O Hf O O O O Hf O Hf O O O Hf Hf O O O O Hf O Hf O Hf O O O O Hf O O O O O O O Hf O O O O Hf Hf O Po O Po Ra O Po O O Po Ra O O Po O Po O O O O O O", "tags": "1011111110001011000010010010010011111100010010001011111110001100110001112112111111112222111212121212212112212222211121222121221212221121112112221111111111111111111111", "positions_angstrom": [[7.927, 4.119, 13.077], [1.604, 3.578, 8.722], [8.882, 1.703, 9.703], [3.346, 0.557, 12.918], [7.67, 2.58, 12.591], [8.076, 9.671, 9.914], [7.193, 0.058, 12.262], [7.585, 5.298, 11.948], [5.436, 9.393, 10.654], [5.848, 6.997, 9.085], [1.526, 3.075, 7.189], [8.261, 9.441, 5.457], [8.284, 1.112, 12.958], [1.726, 1.472, 7.123], [6.155, 7.352, 14.588], [4.004, 4.462, 11.944], [8.939, 3.014, 6.104], [4.393, 4.19, 7.131], [9.164, 0.213, 7.581], [5.529, 4.785, 6.072], [2.826, 9.931, 10.226], [5.599, 0.946, 6.286], [9.341, 0.075, 5.963], [6.903, 7.237, 18.572], [7.541, 5.536, 7.642], [2.897, 3.779, 6.525], [6.562, 2.646, 16.12], [0.413, 10.182, 5.701], [8.28, 0.438, 8.901], [9.721, 6.943, 11.977], [4.138, 5.215, 8.363], [7.196, 8.347, 6.09], [0.29, 3.024, 10.872], [7.29, 7.956, 11.759], [0.569, 0.457, 9.964], [1.909, 8.027, 13.91], [1.369, 9.613, 9.58], [8.557, 4.45, 16.404], [1.435, 9.415, 7.941], [3.192, 10.084, 6.053], [8.231, 4.339, 5.4], [1.141, 9.468, 13.912], [5.116, 2.912, 7.826], [6.744, 0.899, 8.616], [8.395, 6.662, 9.798], [7.1, 5.345, 6.082], [7.702, 2.66, 7.127], [7.386, 6.855, 8.586], [3.608, 7.71, 9.474], [7.171, 6.848, 5.402], [1.358, 4.082, 10.265], [4.462, 6.326, 9.453], [10.147, 1.568, 10.68], [8.53, 0.764, 14.48], [4.167, 9.267, 9.64], [8.244, 6.665, 11.408], [7.003, 9.442, 11.12], [1.708, 10.411, 6.685], [7.702, 8.119, 7.619], [9.097, 1.572, 5.312], [6.974, 4.198, 15.924], [1.7, 7.246, 12.454], [4.488, 10.1, 8.282], [6.295, 1.896, 7.424], [0.698, 8.288, 10.214], [1.773, 0.966, 15.88], [5.653, 8.899, 6.107], [4.717, 10.113, 6.673], [10.487, 3.394, 6.615], [9.702, 0.976, 12.121], [0.669, 7.022, 11.231], [0.894, 5.649, 10.366], [4.866, 5.777, 24.704], [2.619, 3.971, 11.247], [2.395, 6.377, 17.185], [6.305, 9.28, 23.178], [8.973, 6.359, 18.222], [6.931, 4.462, 14.3], [3.307, 4.68, 16.619], [7.449, 3.933, 20.547], [2.411, 2.896, 16.648], [6.38, 3.895, 18.841], [1.269, 2.3, 21.046], [6.402, 5.734, 21.068], [2.424, 5.779, 24.653], [1.055, 2.279, 23.172], [10.117, 9.279, 24.704], [5.19, 0.53, 22.886], [3.093, 5.769, 18.99], [5.81, 0.966, 17.127], [6.546, 9.456, 21.011], [10.439, 7.529, 22.89], [6.093, 7.4, 16.678], [5.191, 7.528, 22.891], [3.914, 5.417, 13.297], [10.44, 4.03, 22.888], [7.688, 0.731, 20.576], [2.424, 2.28, 24.646], [1.62, 3.337, 18.378], [8.971, 4.028, 24.281], [6.308, 2.279, 23.182], [1.966, 3.927, 20.394], [10.117, 5.779, 24.704], [6.204, 7.591, 20.436], [0.316, 5.855, 17.247], [5.19, 4.028, 22.89], [2.466, 0.527, 22.69], [4.111, 7.5, 16.778], [1.056, 5.78, 23.178], [2.425, 9.283, 24.651], [3.718, 4.027, 24.278], [7.676, 2.282, 24.66], [7.718, 4.025, 22.697], [6.306, 2.215, 21.098], [4.547, 4.187, 18.45], [0.269, 9.419, 19.168], [7.718, 0.534, 22.697], [3.855, 3.464, 20.117], [7.717, 7.529, 22.696], [4.866, 9.278, 24.702], [3.718, 0.527, 24.276], [9.407, 0.013, 19.866], [6.305, 5.778, 23.18], [8.744, 2.439, 20.425], [3.72, 7.527, 24.279], [7.675, 9.282, 24.651], [4.53, 10.086, 18.019], [2.468, 4.031, 22.692], [1.76, 0.216, 18.38], [8.97, 7.528, 24.28], [10.119, 2.278, 24.701], [10.439, 0.528, 22.886], [6.99, 0.884, 18.649], [4.567, 5.62, 10.882], [4.866, 2.276, 24.704], [1.374, 9.054, 20.84], [1.964, 8.08, 18.348], [2.438, 7.375, 20.477], [7.676, 5.78, 24.653], [9.821, 7.689, 19.241], [1.335, 5.78, 21.02], [2.468, 7.529, 22.696], [1.055, 9.279, 23.176], [8.971, 0.528, 24.28], [6.873, 9.492, 16.423], [4.903, 7.205, 13.114], [4.935, 3.216, 12.157], [10.186, 5.215, 15.28], [9.612, 2.232, 18.045], [4.216, 2.334, 17.549], [1.611, 1.066, 13.875], [6.049, 5.338, 16.616], [4.311, 7.895, 20.259], [8.738, 9.183, 15.628], [3.76, 0.761, 20.451], [9.876, 9.802, 17.096], [3.139, 2.678, 14.447], [4.811, 1.699, 13.822], [8.36, 7.219, 16.315], [2.882, 9.656, 17.032], [4.654, 0.438, 15.438], [0.736, 3.546, 15.553], [1.544, 7.099, 15.179], [8.862, 4.89, 19.428], [3.519, 8.329, 13.972], [9.464, 4.234, 13.482]]}, "run_times": ["melt and quench of 2 cells with the learned potential PET-MAD, 64 runs (166 atoms): 2,063 to 6,003 s each on 4 vCPUs (AMD EPYC, Intel Xeon).", "r²SCAN relaxation, 128 runs (166 atoms): 557 to 3,109 s each on 16 vCPUs (AMD EPYC, Intel Xeon).", "HSE06 single point, 4 runs (166 atoms): 847 to 1,569 s each on 16 vCPUs (AMD EPYC, Intel Xeon)."]}